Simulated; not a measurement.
{"formula": "MgGa2", "space_group": "P6_3/mmc", "property": "phonon-limited electrical resistivity", "method": {"name": "An attempt at harmonic phonons and their coupling to the electrons by linear response in r²SCAN, without spin–orbit coupling", "program": "dft", "known_error": "In our tests, several metals that have been made had an imaginary phonon in PBEsol, and of the 48 that didn't, three had one in r²SCAN."}, "values": {"resistivity_300K_microohm_cm": null}, "structure": {"cell": {"a": 4.283, "c": 6.937}, "sites": [["Mg", "2b", 0, 0, 0.25], ["Ga", "4f", "1/3", "2/3", 0.0533]], "relaxed_in": "r²SCAN", "starting_structure": "a measured one from the Crystallography Open Database"}, "ground_state": {"method": "r²SCAN", "program": "dft", "energy_above_hull_meV_per_atom": 0, "magnetic_order": "none"}, "notes_on_the_results": {"notes": ["No value is given. In r²SCAN it has an imaginary harmonic phonon, of 2.3i meV at q = (0.5, 0, 0) in the reciprocal axes of the cell that is given, but the energy's curvature along that mode is only −0.07 eV/Å². That is small enough to be an error of the meshes or the functional. In that phonon, Ga has 64% of the atoms' mean square displacement and Mg 36%. That displacement is 100% in the plane of a and b. Of the mean square motion between Ga and its nearest neighbours (Ga and Mg), nearly all is across the bonds. There were 3 runs, in which the phonons' mesh, the k-points and the Fermi surface's mesh stood for supercells of the following widths. At 13, 39 and 103 Å, some phonons came out imaginary between the calculated wavevectors. At 17, 34 and 103 Å, a calculated phonon was imaginary, at 2.5i meV. At 17, 51 and 103 Å, a calculated phonon was imaginary, at 2.3i meV."]}, "run_times": {"this_property": ["r²SCAN single point, 2 runs (6 atoms): 6 s (108 k-points) and 11 s (1,008 k-points) on 4 vCPUs (AMD EPYC).", "r²SCAN relaxation (6 atoms, 486 k-points, 5 steps): 10 s on 4 vCPUs (AMD EPYC).", "r²SCAN relaxation (6 atoms, 1,008 k-points, 5 steps): 7 s on 16 vCPUs (AMD EPYC).", "r²SCAN DFPT electron–phonon coupling with its ground state, Boltzmann resistivity and Eliashberg equations, stopped early after an imaginary phonon, 3 runs (6 atoms): from 7.2 min (486 k-points, 18-point q-mesh) to 53 min (1,296 k-points, 48-point q-mesh) on 60 vCPUs, summing to 68 min.", "Together these used 68 vCPU-hours."]}}